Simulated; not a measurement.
{"formula": "Rb4K2Be2O5", "space_group": "C2/m", "property": "spin–orbit splittings at the band edges", "method": {"name": "r²SCAN with spin–orbit coupling", "program": "dft", "known_error": "In our tests on 11 semiconductors with no atom heavier than tellurium, r²SCAN's split-off energies were typically 5% under the measured ones (in Carrier and Wei, arXiv:cond-mat/0403409), while its gaps are usually too narrow, and its spin splittings have had only one test against measurement (Sakano et al., arXiv:1205.3005)."}, "notes": ["The bands, and so the gap, were made self-consistent with spin–orbit coupling, with no atom moved.", "The crystal has an inversion, which with time reversal keeps every level twofold, so no band's spins are split.", "The remaining notes are on the crystal's structure and ground state.", "The gap in r²SCAN is typically 20 to 30% too narrow, by our tests."], "values": {"r²SCAN_gap_without_the_coupling_eV": 2.75, "r²SCAN_gap_with_the_coupling_eV": 2.75, "valence_top_at": "Γ", "conduction_bottom_at": "Γ", "valence_spin_splitting_meV": 0, "valence_spin_splitting_coefficient_α_eV_Å": 0, "conduction_spin_splitting_meV": 0, "conduction_spin_splitting_coefficient_α_eV_Å": 0}, "structure": {"cell": {"a": 6.582, "b": 11.31, "c": 6.486, "beta": 95.87}, "sites": [["Rb", "4g", 0, 0.2429, 0], ["Rb", "4i", 0.3393, 0, 0.682], ["K", "4h", 0, 0.2264, 0.5], ["Be", "4i", 0.1792, 0, 0.1864], ["O", "2a", 0, 0, 0], ["O", "8j", 0.2316, 0.3803, 0.7211]], "relaxed_in": "r²SCAN", "starting_structure": "a guess, made by putting other elements into another crystal's structure, and relaxing or resizing it with learned potentials"}, "ground_state": {"method": "r²SCAN", "program": "dft", "energy_above_hull_meV_per_atom": 7, "magnetic_order": "none"}, "notes_on_the_results": {"notes": ["Without the coupling, neither edge is a threefold level that lies clear of the other bands, so no split-off energy is given."]}, "run_times": {"this_property": ["r²SCAN+SOC single point with band energies (13 atoms, 36 k-points, with a search for the band edges over many further k-points): 32 s on 16 vCPUs (AMD EPYC)."]}}